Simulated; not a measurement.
{"title": "A matched pair for the selective deposition of HfO₂: HfCl₄, with Hacac as the inhibitor, on TiSi₂(001) and on SiO₂", "precursor": "HfCl₄ [hafnium tetrachloride]", "inhibitor": "Hacac [acetylacetone (enol)]", "co-reactant": "H₂O [water]", "series": ["Selective deposition: HfCl₄ [hafnium tetrachloride], after Hacac [acetylacetone (enol)], on two surfaces. The first is each member in turn, and the second is amorphous SiO₂ with 4.1 OH per nm²", "Selective deposition: HfCl₄ [hafnium tetrachloride], after each inhibitor, on two surfaces. The first is bare C54-TiSi₂(001), and the second is amorphous SiO₂ with 4.1 OH per nm²"], "method": "Plane-wave PAW DFT, on periodic slabs. Learned potentials quenched any glass and proposed the poses and paths, and r²SCAN+rVV10 refined the lowest, so it gives the structures, bond lengths and charges. The other functionals' energies are single points on those structures, with hybrids only where the slab has a gap. A lower pose or path may exist, and only a few sorts of first reaction were searched. On a layer those were up to three sorts at what is left of the surface, and one attack on the inhibitor.", "known_errors": "Such calculations failed our test of whether they predict a measured selectivity. A kinetic rule, which we fixed beforehand, turned their energies into a call of growth on one surface, on the other, or with no selectivity. It was right for 22 of 50 published cases (44%), where always saying “no selectivity” is right for 25. Of the 25 selective cases it got 6 and had 3 backwards, and it called 9 of the other 25 selective. Where all the functionals agreed it was right for 19 of 38. On 24 further cases it got 11, as does that same guess. This tests the slabs, the energies and that rule together, and says nothing of any one energy's accuracy. The simpler comparisons of rates that are given here weren't tested themselves, and neither they nor the methods' agreement should be read as a forecast of whether or where a film grows. Each surface is one small, ideal patch, which is taken to stay as it is. A rate is that of the most reactive site that was found, however scarce, so a face with few such sites can seem as reactive as one with many. Steps, grain boundaries, dirt, later reactions, the precursor's decomposition in the gas and the growth of nuclei are left out, so a ratio of first steps' rates isn't a film's selectivity. This method's transition states missed our check against measurements: r²SCAN+rVV10 put 18 of 19, mostly of small molecules on silicon and metals, lower against the gas than experiments do, and was off by 0.38 eV on average (76% of their mean size, or 3.7 decades in a rate at 250 °C), and rev-vdW-DF2 by 0.30 eV (59%). A second check judged r²SCAN+rVV10's mean errors by pass marks that we fixed beforehand. Its measurements are mostly of small molecules, and its desorptions mostly of weakly bound ones, near 200 K. The 55 free-energy barriers to desorption from metals were 22% off, mostly too high, which passes, but is no better than guessing one value for all (rev-vdW-DF2 was 30% off, mostly too low, and misses). Without Au and Ag r²SCAN+rVV10's error is 32%, which would miss. The 31 on bare oxides and graphite were 18% off, which passes (rev-vdW-DF2 was 29% off, and misses). The 20 prefactors of desorption were 1.5 decades off, mostly too high, which only just passes, but is no better than guessing one value for all. The 16 free-energy barriers to a first reaction on metals were 26% off, mostly too low, which misses (rev-vdW-DF2 was 26% off, mostly too low, and misses). The 14 free-energy barriers to a layer's decomposition on metals were 51% off, mostly too high, which misses, and is no better than guessing one value for all (rev-vdW-DF2 was 50% off, and misses). The worst was four times too high, in a perfect layer that left its fragments no free site, and 3 more layers gave no value. The 10 chances that a precursor reacts at a collision were 4.2 decades off, too high in 8, which misses, and is no better than guessing one value for all (rev-vdW-DF2 was 4.0 decades off, too high in 8, and misses). About half of those references are our estimates from the dose that saturates a face, whereas the calculation is for its best site. The 12 chances that H₂ or CH₄ reacts at a collision with a metal were 1.6 decades off, too high in 12, which passes (rev-vdW-DF2 was 1.0 decades off, too high in 10, and passes). The 43 full layers' densities were 27% off, which misses. On metals the outcome was right for 42 of 43 molecules that react on heating, and 18 of 27 that leave whole, which misses. Another 5 of its slowest cases hadn't ended. No rate was checked for a precursor of Mo, Ru or Hf, on a native oxide, or for any precursor on a layer. The TiSi₂(001) slab isn't in its lowest form. The values here count from the slab as it was prepared, unless they say otherwise. We didn't test whether a state has taken a lower form. The SiO₂ slab isn't in its lowest form. The values here count from the slab as it was prepared, unless they say otherwise.", "definitions": "Energies are electronic ones, in eV, with no zero-point term. A binding energy, a top and a reaction energy count from the surface and the molecule apart, and are negative where they lie lower. A reaction's top is its highest saddle, or what stands in for one, and its products may lie higher still. Its barrier is that top above the whole molecule's bound state, as it's given. No barrier was searched between that state and the gas or a path's start, so the desorption barrier is taken as the binding's size. A reaction's values are those of the site where its path was followed, and its product may lie lower at another. A table of the fastest reaction's rates takes each method's own fastest at each temperature. But on a layer each reaction's way in from the gas was followed too, and gives the top where it's the harder step. A layer's loss counts from the intact layer, with any co-reactant apart. It's that of one of the better-held molecules, so a weaker one may go sooner, and the last ones later. A method that has no value for it is given r²SCAN+rVV10's in the fates. Those and the uptakes are a freshly dosed layer's, before any co-reactant. A star marks what is bound to the surface, and ·H a molecule or ligand that has taken up a hydrogen.", "rates": {"about": "Rates are by transition-state theory, from each named method's energies on r²SCAN+rVV10's structures, with a value for each temperature. The spread is the range of the methods' logarithms. rev-vdW-DF2 and optB88-vdW are close kin, so their agreement shows little. Gases are ideal, with their translation, rigid rotation, symmetry number and spin. Calculated vibrations are r²SCAN+rVV10's harmonic ones, of the whole molecule and of the surface's light atoms that it engages. A small imaginary one counts as real, and any under 50 cm⁻¹ is raised to that. Vibrations from the clean face are r²SCAN+rVV10's harmonic ones for the same sort of state without the inhibitor, so they leave out any entropy that crowding takes. Estimated vibrations come from a rule of ours, which turns a gas's rigid motions into soft vibrations and is fitted to calculated ones, so their prefactors are only typical ones. On 919 calculated states, most of them outside that fit, it misses the free energy's thermal part by 12% on average (about 13-fold in a rate at 280 °C), and by far more with bulky ligands, so it's shifted to match a like calculated state where there is one. Every site is taken to cover 0.2 nm², to match the calculated one, to ignore its neighbours and to trap each molecule that strikes it while it's empty. Desorption follows from that by detailed balance. “At once” marks a constant over kT/h, about 10¹³ s⁻¹, where this theory fails and no spread is given. A reaction's rate is how fast an unreacted site is converted for good, if that were its only reaction. A product can fall back until its by-product leaves, or until a further step uses it up, which is assumed to take a second. Only the time that a site spends unreacted is counted, so a rate can exceed that step's. A layer's group that leaves as a molecule counts as lost only once it's in the gas. An H atom that splits off an arriving molecule on a metal is assumed not to return. The rate includes the wait for a molecule, so it can't exceed the collisions, and methods that all reach that limit may still differ on the barrier. Tunnelling, other conformers and a weakly bound molecule's free gliding are left out, so the spread isn't the whole error. These are single steps on an ideal face, and not rates of growth.", "celsius": [150, 250, 350], "pressures_Pa": {"precursor": 10, "inhibitor": 100, "co-reactant": 100}}, "surfaces": {"TiSi₂(001)": {"is": "bare C54-TiSi₂(001)", "note": "This four-layer slab takes a slight (2×1) distortion, which is calculated and not a measured one.", "work_function_eV": {"r²SCAN+rVV10": 3.84}}, "SiO₂": {"is": "amorphous SiO₂ with 4.1 OH per nm²", "note": "This is one patch of 1.5 nm² of one glass, whose sites differ from each other and from other patches'. It has strained small rings, and hollows about 5 Å deep.", "slab's_band_edges_from_the_vacuum_eV": {"r²SCAN+rVV10": {"highest_filled": -8.15, "lowest_empty": -1.93}, "HSE06-D3(BJ)": {"highest_filled": -9.09, "lowest_empty": -1.75}}}}, "precursor_on_the_clean_surfaces": {"TiSi₂(001)": {"cell": "1.57 nm², 96 atoms before the gas, 3×3 k-points and 510 eV", "whole_molecule": {"held_by": "2 bonds between its Hf and the face's Si and 3 bonds between its Cl and the face's Ti", "shortest_distances_Å": {"its Hf to the face's Si": 2.61, "its Cl to the face's Ti": 2.43}, "its_most_stretched_bond": "Hf–Cl, by 18%", "bader_charge_of_the_bound_molecule_e": -0.84, "binding_energy_eV": {"r²SCAN+rVV10": -3.52, "rev-vdW-DF2": -3.29, "optB88-vdW": -3.3, "spread": "0.23 eV (7%)"}, "vibrations": "calculated", "desorption": {"log10_prefactor_per_second_at_250_C": 18.0, "log10_rate_constant_per_second": {"r²SCAN+rVV10": [-22.5, -14.7, -9.5], "rev-vdW-DF2": [-19.8, -12.6, -7.7], "optB88-vdW": [-19.9, -12.6, -7.7], "spread": [2.7, 2.1, 1.8]}}}, "fastest_reaction_by_r²SCAN+rVV10_at_250_C": {"equation": "HfCl₄ → HfCl₃* + Cl*", "doubts": ["Some of these results are doubtful; see the notes after them."], "sort": "scission of its Hf–Cl bond", "lengths_at_its_top_Å": {"Hf–Cl, parting": 4.05}, "bader_charge_of_the_gas's_atoms_at_its_end_e": -1.03, "reaction_energy_eV": {"r²SCAN+rVV10": -3.41, "rev-vdW-DF2": -3.22, "optB88-vdW": -3.22, "spread": "0.19 eV (6%)"}, "vibrations": "calculated and estimated", "log10_prefactor_per_second_at_250_C": 13.5, "notes_on_the_results": {"doubts": ["By r²SCAN+rVV10 at 250 °C its product mostly falls back, so its rate rests on the assumed further step, and would be higher if that is quicker, as when its parts move apart on the metal or one of them desorbs.", "Its product is only a shoulder just past the saddle, and no settled form of it was found.", "Its top has no imaginary vibration among the atoms that were moved, so it's very flat, or needs more of the face to move.", "Its saddle is very loose, or another motion's."]}}}, "SiO₂": {"whole_molecule": {"held_by": "2 bonds between its Hf and the face's O and 2 hydrogen bonds between its Cl and the face's H", "shortest_distances_Å": {"its Hf to the face's O": 2.32, "its Cl to the face's H": 2.36}, "its_most_stretched_bond": "Hf–Cl, by 6%", "bader_charge_of_the_bound_molecule_e": -0.04, "binding_energy_eV": {"r²SCAN+rVV10": -1.32, "rev-vdW-DF2": -1.03, "optB88-vdW": -1.28, "HSE06-D3(BJ)": -1.36, "ωB97M-V": -1.44, "spread": "0.41 eV (31%)"}, "vibrations": "calculated", "desorption": {"log10_prefactor_per_second_at_250_C": 17.4, "log10_rate_constant_per_second": {"r²SCAN+rVV10": [3.0, 5.7, 7.6], "rev-vdW-DF2": [6.4, 8.5, 9.9], "optB88-vdW": [3.5, 6.2, 8.0], "HSE06-D3(BJ)": [2.5, 5.4, 7.3], "ωB97M-V": [1.6, 4.6, 6.7], "spread": [4.8, 3.9, 3.2]}}}, "fastest_reaction_by_r²SCAN+rVV10_at_250_C": {"equation": "O–H* + HfCl₄ → O–HfCl₃* + HCl", "sort": "exchange of its Cl with the face's O–H", "lengths_at_its_top_Å": {"O–H, parting": 1.39, "H–Cl, forming": 1.43, "Hf–O, forming": 2.1}, "reaction_energy_with_the_by_product_in_the_gas_eV": {"r²SCAN+rVV10": -0.56, "rev-vdW-DF2": -0.43, "optB88-vdW": -0.59, "HSE06-D3(BJ)": -0.66, "ωB97M-V": -0.67, "spread": "0.24 eV (43%)"}, "desorption_barrier_of_the_by_product_eV": {"r²SCAN+rVV10": 0.5, "rev-vdW-DF2": 0.4, "optB88-vdW": 0.49, "HSE06-D3(BJ)": 0.43, "ωB97M-V": 0.49, "spread": "0.10 eV (20%)"}, "vibrations": "calculated", "log10_prefactor_per_second_at_250_C": 12.5}}}, "inhibitor_on_the_clean_surfaces": {"TiSi₂(001)": {"cell": "1.57 nm², 96 atoms before the gas, 3×3 k-points and 540 eV", "whole_molecule": {"held_by": "2 bonds between its O and the face's Ti and 1 bond between its C and the face's Si", "shortest_distances_Å": {"its O to the face's Ti": 1.9, "its C to the face's Si": 2.05}, "its_most_stretched_bond": "C–O, by 14%", "bader_charge_of_the_bound_molecule_e": -1.27, "binding_energy_eV": {"r²SCAN+rVV10": -2.45, "rev-vdW-DF2": -2.29, "optB88-vdW": -2.38, "spread": "0.16 eV (7%)"}, "vibrations": "calculated", "desorption": {"log10_prefactor_per_second_at_250_C": 18.8, "log10_rate_constant_per_second": {"r²SCAN+rVV10": [-9.5, -4.0, -0.4], "rev-vdW-DF2": [-7.6, -2.5, 0.9], "optB88-vdW": [-8.6, -3.3, 0.2], "spread": [1.9, 1.5, 1.3]}}}, "fastest_reaction_by_r²SCAN+rVV10_at_250_C": {"equation": "Hacac → acac* + H*, by O–H scission", "doubts": ["Some of these results are doubtful; see the notes after them."], "sort": "scission of its O–H bond", "lengths_at_its_top_Å": {"O–H, parting": 1.3}, "bader_charge_of_the_gas's_atoms_at_its_end_e": -2.72, "vibrations": "calculated", "log10_prefactor_per_second_at_250_C": 12.0, "notes_on_the_results": {"doubts": ["Its reaction energy is that of a lower form of the product, to which no way was calculated."]}}, "other_reactions": [{"equation": "Hacac → C₅H₇O₂* + H*, by C–H scission", "doubts": ["Some of these results are doubtful; see the notes after them."], "notes_on_the_results": {"doubts": ["Its reaction energy is that of a lower form of the product, to which no way was calculated."]}}]}, "SiO₂": {"whole_molecule": {"held_by": "1 hydrogen bond between its O and the face's H", "shortest_distances_Å": {"its O to the face's H": 1.67}, "bader_charge_of_the_bound_molecule_e": 0.05, "binding_energy_eV": {"r²SCAN+rVV10": -1.15, "rev-vdW-DF2": -1.07, "optB88-vdW": -1.32, "HSE06-D3(BJ)": -1.18, "ωB97M-V": -1.15, "spread": "0.25 eV (22%)"}, "vibrations": "calculated", "desorption": {"log10_prefactor_per_second_at_250_C": 18.1, "log10_rate_constant_per_second": {"r²SCAN+rVV10": [5.5, 7.9, 9.5], "rev-vdW-DF2": [6.5, 8.7, 10.2], "optB88-vdW": [3.5, 6.3, 8.2], "HSE06-D3(BJ)": [5.1, 7.6, 9.3], "ωB97M-V": [5.5, 7.9, 9.6], "spread": [3.0, 2.4, 2.0]}}}, "fastest_reaction_by_r²SCAN+rVV10_at_250_C": {"equation": "OH* + Hacac → acac* + H₂O", "doubts": ["Some of these results are doubtful; see the notes after them."], "sort": "condensation of its O–H with the face's O–H group", "lengths_at_its_top_Å": {"O–H, parting": 1.37, "Si–O, parting": 1.82, "H–O, forming": 1.07, "Si–O, forming": 1.77}, "desorption_barrier_of_the_by_product_eV": {"r²SCAN+rVV10": 0.53, "rev-vdW-DF2": 0.36, "optB88-vdW": 0.45, "HSE06-D3(BJ)": 0.33, "ωB97M-V": 0.49, "spread": "0.20 eV (38%)"}, "vibrations": "calculated", "log10_prefactor_per_second_at_250_C": 11.8, "notes_on_the_results": {"doubts": ["A stretch of its way has no located saddle, and a higher one may lie there."]}}, "other_reactions": [{"equation": "Hacac → acac* + H*, by O–H scission, opening one of the face's Si–O bonds", "notes_on_the_results": {"doubts": ["At 250 °C its product mostly falls back."]}}]}}, "inhibitor_layers": {"TiSi₂(001)": {"form": "a layer of C₅H₇O₂ and H from Hacac, held by O–Ti, O–Si and C–Si bonds (Hacac → C₅H₇O₂* + H*)", "molecules_in_the_cell": 4, "molecules_per_nm2": 2.6, "height_Å": 5.0, "bonds_to_the_face": {"O–Ti": {"for_each_molecule": 2.0, "mean_Å": 1.98}, "C–Si": {"for_each_molecule": 0.2, "mean_Å": 2.05}, "O–Si": {"for_each_molecule": 0.2, "mean_Å": 1.78}}, "share_of_the_face_hidden_from_above": 0.85, "widest_opening_from_above_Å": 1.7, "widest_opening_with_one_missing_Å": 4.6, "energy_of_adding_the_first_eV": {"r²SCAN+rVV10": -3.0, "rev-vdW-DF2": -2.9, "optB88-vdW": -3.05, "spread": "0.15 eV (5%)"}, "loss_by_H₂O": {"equation": "C₅H₇O₂* + H₂O → Hacac + OH*", "doubts": ["Some of these results are doubtful; see the notes after them."], "note": "In r²SCAN+rVV10 its top is crossed far faster than this, and the rate is set by the escape of what leaves.", "reaction_energy_with_the_by_product_adsorbed_eV": {"r²SCAN+rVV10": -0.3, "rev-vdW-DF2": -0.19, "optB88-vdW": -0.19, "spread": "0.11 eV (37%)"}, "reaction_energy_with_the_by_product_in_the_gas_eV": {"r²SCAN+rVV10": 1.33, "rev-vdW-DF2": 1.33, "optB88-vdW": 1.56, "spread": "0.23 eV (17%)"}, "vibrations": "calculated", "log10_rate_per_molecule_per_second": {"r²SCAN+rVV10": [-7.6, -4.6, -2.7], "rev-vdW-DF2": [-7.6, -4.7, -2.7], "optB88-vdW": [-10.3, -6.9, -4.6], "spread": [2.7, 2.3, 1.9]}, "notes_on_the_results": {"doubts": ["This is of H₂O's binding. The face has rearranged under the bound molecule, in that 1 of its Ti–O bonds parted. The binding includes that, and no barrier to it was searched for."]}}}, "SiO₂": {"doubts": ["Some of these results are doubtful; see the notes after them."], "molecules_in_the_cell": 1, "molecules_per_nm2": 0.7, "height_Å": 4.3, "bonds_to_the_face": {"O–Si": {"for_each_molecule": 2.0, "mean_Å": 1.82}}, "hydrogen_bonds": {"the face's O–H to its O": {"for_each_molecule": 1.0, "mean_Å": 1.97}}, "share_of_the_face_hidden_from_above": 0.24, "widest_opening_from_above_Å": 8.0, "face's_protons_left_in_the_cell": {"O–H": 7}, "energy_of_adding_the_first_eV": {"r²SCAN+rVV10": -1.19, "rev-vdW-DF2": -1.0, "optB88-vdW": -1.19, "HSE06-D3(BJ)": -1.16, "ωB97M-V": -1.25, "spread": "0.25 eV (21%)"}, "notes_on_the_results": {"doubts": ["By r²SCAN+rVV10 this form wouldn't be taken up in 100 s at 100 Pa and then stay for a second, between 100 and 300 °C, so the layer may not form.", "The layer that we call full hides 24% of the face, not counting the face's own groups, and has an opening 8.0 Å wide. One more molecule can be added, and only our criterion on its energy stops the layer there."]}}}, "precursor_on_a_full_layer": {"TiSi₂(001)": {"cell": "1.57 nm², with 156 atoms in the slab and its layer, 2×2 k-points and a cutoff of 540 eV", "not_searched": ["The products of an attack at the O that anchors the inhibitor, with a ligand going to the face's Ti didn't keep their bonds as DFT relaxed them."], "whole_molecule": {"held_by": "bonding of its Hf to an inhibitor's C", "shortest_distances_Å": {"its Hf to an inhibitor's C": 2.81}, "height_of_its_Hf_above_the_undisturbed_layer's_highest_heavy_atom_Å": 1.8, "bader_charge_of_the_bound_molecule_e": -0.08, "binding_energy_eV": {"r²SCAN+rVV10": -0.54, "rev-vdW-DF2": -0.36, "optB88-vdW": -0.54, "spread": "0.18 eV (33%)"}, "vibrations": "estimated", "desorption": {"log10_rate_constant_per_second": {"r²SCAN+rVV10": [12.0, "at once", "at once"], "rev-vdW-DF2": ["at once", "at once", "at once"], "optB88-vdW": [12.0, "at once", "at once"]}}}, "fastest_reaction_by_r²SCAN+rVV10_at_250_C": {"equation": "HfCl₄ → HfCl₃* + Cl*", "doubts": ["Some of these results are doubtful; see the notes after them."], "sort": "scission of its Hf–Cl bond", "lengths_at_its_top_Å": {"Hf–Cl, parting": 2.67}, "reaction_energy_eV": {"r²SCAN+rVV10": -0.03, "rev-vdW-DF2": 0.22, "optB88-vdW": 0.22, "spread": "0.25 eV"}, "vibrations": "from the clean face and estimated", "log10_prefactor_per_second_at_250_C": 13.1, "notes_on_the_results": {"doubts": ["By r²SCAN+rVV10 at 250 °C its product mostly falls back, so its rate rests on the assumed further step, and would be higher if that is quicker.", "Its saddle wasn't followed down to the reactants and the products.", "The search moved inhibitors by up to 1.8 Å across the face, and the energies include that. No barrier to those moves was calculated, so the layer may block more than this shows.", "Other bonds changed too, or an inhibitor was pushed up, and the energies include that."]}}}, "SiO₂": "It wasn't calculated, since this layer isn't shown to stay at any of these temperatures, by any of the methods."}, "precursor_on_a_layer_with_one_molecule_missing": {"TiSi₂(001)": {"cell": "1.57 nm², with 141 atoms in the slab and its layer, 2×2 k-points and a cutoff of 540 eV", "not_searched": ["No further reaction was searched, since in the learned potential the precursor reacts freely with the face itself."], "whole_molecule": {"held_by": "bonding of its Hf to the face's Si and bonding of its Cl to the face's Ti", "shortest_distances_Å": {"its Cl to the face's Ti": 2.45, "its Hf to the face's Si": 2.77}, "height_of_its_Hf_above_the_undisturbed_layer's_highest_heavy_atom_Å": -1.5, "bader_charge_of_the_bound_molecule_e": -0.6, "binding_energy_eV": {"r²SCAN+rVV10": -3.01, "rev-vdW-DF2": -2.8, "optB88-vdW": -2.93, "spread": "0.21 eV (7%)"}, "vibrations": "estimated", "desorption": {"log10_prefactor_per_second_at_250_C": 17.6, "log10_rate_constant_per_second": {"r²SCAN+rVV10": [-16.8, -10.2, -5.8], "rev-vdW-DF2": [-14.4, -8.2, -4.1], "optB88-vdW": [-15.9, -9.5, -5.2], "spread": [2.4, 2.0, 1.7]}}}}, "SiO₂": "It wasn't calculated, since this layer isn't shown to stay at any of these temperatures, by any of the methods."}, "comparison": {"about": "These are calculated steps on ideal slabs, and no forecast of whether or where a film grows, even where the methods agree. A rule that we built on such steps called 22 of 50 published cases of selective deposition rightly (44%), where always saying “no selectivity” gets 25. What follows comes from the same states as the rates above. The precursor's uptake is how often an empty site gains it for at least a second. Where the bound molecule stays that long, every collision is assumed to count, less any that a calculated saddle before that state turns back. Otherwise it's the collisions times the chance of its likeliest reaction that leaves its central atom there. It has a range where a product can fall back or carry that atom off, or where the whole molecule, if it ignored its neighbours, would fill most sites but leaves within a second, as the further step that uses that state up takes a second or no time. Where r²SCAN+rVV10 has a by-product leave within that second, its calculated exit is the further step, and gives no range. By our own criterion the inhibitor stays where a lone molecule takes the layer's form within 100 s at 100 Pa, and then can't return to the gas within a second. A form that loses an H to a metal, or an acidic one to a bare metallic nitride's N or a metal's adsorbed O (whose hop to the metal is assumed), stays instead unless it's over 0.2 eV uphill in free energy, with that H adsorbed or gone as H₂ at 0.1 Pa, and always where we lack the H's energy. The layer is then taken to be complete, unless heat removes one of its molecules, or takes one over the top of a scission on a metal (other than a β hydrogen's), within a second, which may only thin it, and the precursor then has no rate. Nor has it where a form that wouldn't last crosses such a top, or loses one of two fragments other than H, sooner than it returns to the gas. Otherwise, where no form stays the surface is taken to be clean, though a few molecules may still break there, and where only another form does, whose layer wasn't calculated, the precursor has no rate. A layer is full by our own cut-off on what a further molecule gains, and a missing molecule's site is as it was before the inhibitor came. Further bonds, cross-links and reactions of a molecule's leftover ligands are left out, and only a few sorts of loss were searched. A form that has given off a by-product is assumed not to return, though on a hydroxylated oxide it might, by taking a neighbouring OH's proton.", "the_inhibitor's_fate": {"TiSi₂(001)": {"note": "These leave out its decomposition, which has no calculated rate.", "r²SCAN+rVV10": ["stays unless it decomposes", "stays unless it decomposes", "stays unless it decomposes"], "rev-vdW-DF2": ["stays unless it decomposes", "stays unless it decomposes", "stays unless it decomposes"], "optB88-vdW": ["stays unless it decomposes", "stays unless it decomposes", "stays unless it decomposes"]}, "SiO₂": {"r²SCAN+rVV10": ["reacts too slowly to stay", "doesn't stay", "doesn't stay"], "rev-vdW-DF2": ["reacts too slowly to stay", "doesn't stay", "doesn't stay"], "optB88-vdW": ["reacts too slowly to stay", "doesn't stay", "doesn't stay"], "HSE06-D3(BJ)": ["reacts too slowly to stay", "doesn't stay", "doesn't stay"], "ωB97M-V": ["reacts too slowly to stay", "reacts too slowly to stay", "doesn't stay"]}}, "log10_of_the_precursor's_uptake_on_TiSi₂(001)_over_that_on_SiO₂": {"without the inhibitor": {"r²SCAN+rVV10": [0.0, 0.0, 0.0], "rev-vdW-DF2": [0.1, 0.4, 1.0], "optB88-vdW": [0.0, 0.0, 0.1], "spread": [0.1, 0.4, 1.0]}}, "at_250_C": {"the inhibitor": "By r²SCAN+rVV10, on TiSi₂(001) the inhibitor stays unless it decomposes, and on SiO₂ it doesn't stay. On TiSi₂(001) no rate is given for the layer's loss by heat. On SiO₂ the inhibitor would react in about 10^3.6 s, so a longer dose or a slightly lower barrier would leave some of it.", "without the inhibitor": "By r²SCAN+rVV10, on TiSi₂(001) the precursor binds by 3.5 eV and stays, and is assumed to be taken up at every collision, which is an upper limit, as any barrier on its way in is left out. On SiO₂ the precursor is taken up by reacting (O–H* + HfCl₄ → O–HfCl₃* + HCl), at about 10^4 s⁻¹. Its calculated uptake is within tenfold on the two by all 3 methods. It's over 1 s⁻¹ on both by all 3 methods."}}, "run_times": {"about": "Measured hours of all the calculations that this pair draws on, most of which other records share. A card is a GPU.", "programs": ["dft", "dft", "PET-MAD-S 1.6.0", "simple-dftd3 1.7"], "r²SCAN+rVV10": {"core_hours": 1114.31}, "rev-vdW-DF2": {"core_hours": 85.29}, "optB88-vdW": {"core_hours": 92.33}, "HSE06-D3(BJ)": {"core_hours": 0.23, "card_hours": 0.08}, "ωB97M-V": {"core_hours": 0.59, "card_hours": 0.17}, "searches, and other runs": {"core_hours": 384.4, "card_hours": 0.21}}}